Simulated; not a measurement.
{"formula": "BaCu2SnSe4", "space_group": "Ama2", "property": "spontaneous polarisation and its reversal", "method": {"name": "r²SCAN+rVV10, with a search for a non-polar structure from which the Berry phase could be followed, at 0 K", "program": "The DFT code, with our own scripts for that search", "known_error": "The error of these figures isn't known, since our tests against measurement counted no such run."}, "notes": ["Of six far references that were found, DFT was given only the two that a learned potential, PET-OMat, chose after relaxing each itself. No value here is the potential's.", "References were sought only in the crystal's primitive cell. An antipolar order that needs a larger cell wasn't tried, and could lie far lower, even below the crystal.", "The search can miss a real ferroelectric, as in our tests it did NaNO₂, which reverses by turning its groups.", "The values leave out spin–orbit coupling.", "The remaining notes are on the crystal's structure and ground state.", "r²SCAN+rVV10 puts Cu's and Ag's filled d levels too high, so such a compound's gap is typically 0.6 to 1.1 eV too narrow, and can close."], "caution": "Some of these results are doubtful; see the notes after them.", "structure": {"cell": {"a": 11.031, "b": 11.232, "c": 6.745}, "sites": [["Ba", "4a", 0, 0, 0], ["Cu", "8c", 0.1297, 0.2201, 0.404], ["Sn", "4b", 0.25, 0.3514, 0.9044], ["Se", "4b", 0.25, 0.062, 0.253], ["Se", "4b", 0.25, 0.3901, 0.2763], ["Se", "8c", 0.0693, 0.2443, 0.7461]], "relaxed_in": "r²SCAN+rVV10", "starting_structure": "a measured one from the Crystallography Open Database"}, "values": {"spontaneous_polarisation_μC_per_cm2": null, "switching_barrier_upper_bound_meV_per_atom": null, "polar_well_depth_upper_bound_meV_per_atom": null, "ideal_switching_field_upper_bound_MV_per_cm": null}, "ground_state": {"method": "r²SCAN+rVV10", "program": "dft", "energy_above_hull_meV_per_atom": 4, "magnetic_order": "none"}, "notes_on_the_results": {"notes": ["This run failed a check, so its figures are only in these notes, as calculated, and aren't given as values. The non-polar structure that was found is so distant that, without a firm path to it, it says little of the polar well.", "No polarisation or barrier is given. The reference is a non-polar structure halfway to the reversed crystal, but it has no gap, or one under 0.15 eV, in r²SCAN+rVV10 (whose gaps are usually too narrow). Each atom is taken straight to a nearby place of its kind in the reversed copy, so routes on which a group turns far, and most on which layers slide, aren't tried.", "Relaxed with its symmetry held, the reference has space group P-1, and came out 167 meV per atom above the crystal.", "With its own axes and origin, it has a = 6.756 Å, b = 6.964 Å, c = 9.93 Å, alpha = 99°, beta = 101.62° and gamma = 112.22°, with Ba at 1a (0, 0, 0), Ba at 1b (0, 0, 0.5), Cu at 2i (0.1317, 0.5567, 0.7675), Cu at 2i (0.358, 0.6757, 0.592), Sn at 2i (0.3822, 0.7353, 0.225), Se at 1c (0, 0.5, 0), Se at 1f (0.5, 0, 0.5), Se at 2i (0.1928, 0.4228, 0.3694), Se at 2i (0.2632, 0.2959, 0.8112) and Se at 2i (0.4803, 0.8683, 0.8302).", "Another reference, in space group Cmcm, lies 292 meV per atom above the crystal. It gives no polarisation, since it has no gap, or one under 0.15 eV, in r²SCAN+rVV10 (whose gaps are usually too narrow).", "The search found only far references, which take a large shear, or a shift of over 1.2 Å for some atom or 0.56 Å as a root mean square. A real crystal may well not switch by so long a route."]}, "run_times": {"this_property": ["The learned potential PET-OMat, screening of polarisation-switching paths (16 atoms, 6 paths): 38 s on 4 vCPUs (AMD EPYC).", "r²SCAN+rVV10 relaxation, 4 runs (16 atoms): from 23 s (120 k-points, 5 steps) to 2.3 min (60 k-points, 20 steps) on 16 vCPUs (AMD EPYC), summing to 4.0 min.", "r²SCAN+rVV10 single point, 2 runs (16 atoms): 26 s (240 k-points) and 49 s (280 k-points) on 16 vCPUs (AMD EPYC).", "Together these used 86 vCPU-minutes."]}}